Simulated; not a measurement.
{"formula": "SrCu4F12", "space_group": "Im-3", "property": "magnetocrystalline anisotropy and orbital moments", "method": {"name": "r²SCAN with spin–orbit coupling, by second variation with a local stand-in for r²SCAN's exchange–correlation kernel in the spins' response", "program": "dft", "known_error": "On 20 ferromagnetic metals in our tests, given their measured structures and orders, it had the measured easy direction for 15 and the anisotropy constant within a factor of two for 10, but another order can reverse its sign."}, "notes": ["These values belong to the calculated collinear order, which may well not be the real one, and another order would have others.", "The finest k-mesh has 1,536 points, with 127 empty bands and a smearing of 0.1 eV.", "The remaining notes are on the crystal's structure and ground state.", "Without a U, r²SCAN can turn an insulating oxide or halide with moments into a metal.", "r²SCAN can give a metal moments that are too large, or that the real one lacks, and can choose the wrong order."], "caution": "The crystal's structure or ground state is in some doubt; see the notes after the results.", "values": {"anisotropy_constant_MJ_per_m3": null}, "structure": {"cell": {"a": 7.642}, "sites": [["Sr", "2a", 0, 0, 0], ["Cu", "8c", 0.25, 0.25, 0.25], ["F", "24g", 0, 0.215, 0.2648]], "relaxed_in": "r²SCAN", "starting_structure": "a calculated one from the Open Quantum Materials Database"}, "ground_state": {"method": "r²SCAN", "program": "dft", "energy_above_hull_meV_per_atom": 0, "magnetic_order": "antiferromagnetic"}, "notes_on_the_results": {"notes": ["None of the figures below is given as a value, since it is an oxide or a halide that comes out as a metal, which is often false and then spoils the anisotropy.", "Spin–orbit coupling is added to the collinear state by second variation. In r²SCAN the spin moments within atomic spheres are Cu ±0.94; F ±0.09 and 0.00 μB.", "The easiest direction comes out as c. Spins along b cost 0.004 meV per magnetic atom more, and along a, the hardest, 0.411. The barrier between the first two is K = 0.011 MJ/m³, to within about 0.002 from the k-points and their smearing. The order has less symmetry than the crystal, and these directions are for one of its domains.", "Orbital moments within atomic spheres, in second variation, with the spins along c and then along b, and positive where parallel to the atom's spin: Cu 0.060 and 0.060; F −0.002 and −0.002 μB.", "In the calculated order, spins are opposed in 2/3 of the Cu–Cu pairs at 3.82 Å and in 2/3 at 5.40 Å. The real crystal's pattern can be another.", "The remaining notes are on the crystal's structure and ground state.", "In its magnetic order, a distortion strains the crystal by up to 2.5% and shifts atoms by up to 0.04 Å, which is averaged out in the structure that is given."]}, "run_times": {"this_property": ["r²SCAN single point with force-theorem magnetic anisotropy, 2 runs (17 atoms, 192 k-points, spin-polarised): 71 s and 3.9 min (1,536-point k-mesh for the non-self-consistent bands) on 16 vCPUs (AMD EPYC).", "pymatgen, Ewald sums of magnetic dipoles: 1 s on 4 vCPUs (AMD EPYC).", "Together these used 81 vCPU-minutes."]}}